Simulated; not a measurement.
{"formula": "SrNbF7", "space_group": "P2_1/m", "property": "electric field gradients and quadrupole couplings", "method": {"name": "r²SCAN", "program": "dft", "known_error": "In our tests on 74 crystals, 83 quadrupole couplings of various elements lay typically 10% from the measured ones, and within 25% four times in five, though small ones can be far off."}, "notes": ["The gradients are for atoms at rest. Vzz is the tensor's principal value of largest size. A coupling is the size of eQVzz/h, for the isotope's tabulated quadrupole moment Q (Stone, IAEA, INDC(NDS)-0833, 2021). A site's number counts its element's sites in the structure's order.", "The remaining notes are on the crystal's structure and ground state.", "The gap of a halide in r²SCAN is typically 25 to 35% too narrow, by our tests."], "caution": "Some of these results are doubtful; see the notes after them.", "structure": {"cell": {"a": 4.872, "b": 7.216, "c": 6.716, "beta": 94.32}, "sites": [["Sr", "2e", 0.0312, 0.25, 0.3193], ["Nb", "2e", 0.4642, 0.25, 0.783], ["F", "2e", 0.1667, 0.25, 0.9546], ["F", "2e", 0.5812, 0.25, 0.5055], ["F", "2e", 0.6491, 0.25, 0.0525], ["F", "4f", 0.1908, 0.0756, 0.6418], ["F", "4f", 0.325, 0.5267, 0.2153]], "relaxed_in": "r²SCAN", "starting_structure": "a calculated one from the Open Quantum Materials Database"}, "values": {"sites": {"Sr": {"Vzz_1e21_V_per_m2": 1.59, "asymmetry": 0.82, "isotope": "87Sr", "quadrupole_coupling_size_MHz": 11.7, "highest_NQR_line_MHz": 1.84}, "Nb": {"Vzz_1e21_V_per_m2": -3.44, "asymmetry": 0.27, "Vzz_axis": "at 85° to its shortest bond (to F)", "isotope": "93Nb", "quadrupole_coupling_size_MHz": 26.6, "highest_NQR_line_MHz": 4.41}, "F1": {"Vzz_1e21_V_per_m2": 9.24, "asymmetry": 0.55}, "F2": {"Vzz_1e21_V_per_m2": 8.94, "asymmetry": 0.59}, "F3": {"Vzz_1e21_V_per_m2": 10.3, "asymmetry": 0.12}, "F4": {"Vzz_1e21_V_per_m2": 8.65, "asymmetry": 0.64}, "F5": {"Vzz_1e21_V_per_m2": 9.1, "asymmetry": 0.51}}}, "ground_state": {"method": "r²SCAN", "program": "dft", "energy_above_hull_meV_per_atom": 0, "magnetic_order": "none"}, "notes_on_the_results": {"notes": ["By Löwdin's projections, Nb's d orbitals hold 2.63 electrons, and dxy + dx²−y² − (dxz + dyz)/2 − dz² is −0.01, with z along the axis of Vzz. These counts move charge from anions to cations, so they compare only between sites with like neighbours, and to about 0.03 electron. A positive imbalance makes Vzz more positive, but uneven p orbitals, which aren't counted, often outweigh it.", "Where the asymmetry is near 1, Vzz's sign and axis say little."]}, "run_times": {"this_property": ["r²SCAN single point with electric field gradients (18 atoms, 168 k-points): 7 s on 16 vCPUs (AMD EPYC).", "r²SCAN single point (18 atoms, 168 k-points): 9 s on 16 vCPUs (AMD EPYC).", "Together these used 4.3 vCPU-minutes."]}}